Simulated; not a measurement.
{"formula": "LiAgC2", "space_group": "P-6m2", "property": "refractive index and optical absorption", "method": {"name": "r²SCAN by independent particles, moved to HSE06's gap, without excitons, local fields, phonons or spin–orbit coupling", "program": "dft", "known_error": "In our tests on 54 crystals with direct gaps over 1.2 eV, it missed the refractive index measured below the gap by 3% on average, while Abbe numbers were about a quarter too high, and absorption near the edge was often only half the measured."}, "notes": ["Local fields, which are strong in a molecule or a molecular ion, would lower the index most along its bonds, and can halve the birefringence.", "The onsets share the error of HSE06's gap. In our tests on 80 compounds of Cu or Ag, HSE06 missed the measured gap by 0.35 eV on average, and was usually too narrow.", "The remaining notes are on the crystal's structure and ground state.", "In an intermetallic compound, boride, carbide or silicide of a transition metal, the gap in r²SCAN can be too wide as well as too narrow."], "caution": "Some of these results are doubtful; see the notes after them.", "structure": {"cell": {"a": 3.773, "c": 5.316}, "sites": [["Li", "1a", 0, 0, 0], ["Ag", "1d", "1/3", "2/3", 0.5], ["C", "2h", "1/3", "2/3", 0.1165]], "relaxed_in": "r²SCAN", "starting_structure": "a calculated one from the Materials Project"}, "values": {"refractive_index_at_long_wavelengths": 2.06, "electronic_permittivity": 4.25, "refractive_index_at_589_nm": 2.18, "refractive_index_at_589_nm_by_polarisation": {"across c": 2.04, "along c": 2.43}, "birefringence_at_long_wavelengths": 0.382, "birefringence_at_589_nm": 0.389, "abbe_number": null, "onset_of_direct_absorption_at_1_per_μm_eV": 3.31, "onset_above_band_gap_eV": 1.06, "onset_of_direct_absorption_at_10_per_μm_eV": 3.35, "direct_absorption_at_589_nm_per_μm": 0, "efficiency_of_an_ideal_solar_cell_0.5_μm_thick_by_direct_absorption_percent": 1.4}, "ground_state": {"method": "r²SCAN", "program": "dft", "energy_above_hull_meV_per_atom": 428, "magnetic_order": "none"}, "notes_on_the_results": {"notes": ["Every transition is moved up by 0.82 eV, which makes the least direct gap 3.31 eV, as in HSE06. The band gap in HSE06 is 2.25 eV, and without phonons nothing is absorbed between the two.", "The transition across r²SCAN's least direct gap, at L, is allowed: its Kane energy 2|p|²/m is 2.60 eV, as a mean over polarisations (3.9 across c and 0.00 along c). That is summed over the 2 transitions within about 0.03 eV of the lowest.", "Some polarisation reaches 1 per μm at 3.31 eV, and at 3.55 eV all of them do, a spread of 0.24 eV. By axis, it is first reached at 3.31 eV across c and 3.55 eV along c.", "Up to 10 eV, the mean ε₂, smoothed by 0.1 eV, has peaks of 4.6 at 4.1 eV, 3.8 at 7.1 eV and 3.5 at 8.5 eV.", "The mean index rises by 0.1113 from 656 to 486 nm, for an Abbe number of 10.6, which doesn't count, since with phonons the crystal would absorb some of that light across its indirect gap.", "Sunlight (AM1.5G) offers 9.7 mA/cm² above the band gap of 2.25 eV, of which a film 500 nm thick on a mirror, with no reflection at its front, absorbs 0.8 by direct transitions. With only the radiative loss of a perfect absorber with that gap, a film's efficiency would be 1.4%. With so indirect a gap a real film also absorbs with a phonon's help, as silicon does, and could be far more efficient."]}, "run_times": {"this_property": ["HSE06 single point with band energies (4 atoms, 180 k-points, bands at 1 k-point): 10 s on 16 vCPUs (Intel Xeon).", "r²SCAN single point with independent-particle optics (4 atoms, 384 k-points, 30 bands, k·p interpolation between the k-points): 19 s on 4 vCPUs (Intel Xeon).", "r²SCAN single point with independent-particle optics (4 atoms, 384 k-points, 1 k-point for the optics, 7 empty bands): 7 s on 4 vCPUs (Intel Xeon).", "Together these used 4.4 vCPU-minutes."]}}